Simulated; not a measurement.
{"material": "amorphous SiO₂/largely crystalline HfO₂ with an oxide layer of 75% Ga and 25% Sc", "family": "dipole layers between amorphous silica and largely crystalline hafnia", "design": {"dopant": "Sc", "codopant": "Ga", "share": 75}, "added_cations_1e14_per_cm2": {"Ga": 5.44, "Sc": 1.81}, "method": "Learned potentials made this structure. NEP89 quenched the two films, and PET-MAD relaxed them, and then, with every mass set to 25 u, melted the middle of the stack at 5000 K, held it at 3200 K for 4.5 ps, cooled it to 1400 K in 9 ps and then to 100 K, and relaxed it. r²SCAN at 500 eV (PAW, Γ point, dipole correction) then relaxed it for up to 12 steps, towards 0.12 eV/Å. Atoms tagged 0 stayed where the potentials put them, and those tagged 2 moved as one body. The undoped stacks' and crystalline oxides' values were calculated beforehand in the DFT code, with the same PAW files. A threshold shift is the vacuum step of a blank, which is the same stack with a layer of HfO₂, less this stack's.", "check_against_measurements": "This method missed its check: for six elements, differences between mean shifts were 0.32 V off, where 0.25 was allowed and predicting no change gives 0.44. That supports a large change's direction, and not its size. The other quantities are unchecked. No measured shift was compared for Ga. Measured with Sc alone, in other stacks: −0.05 V for a whole film of its oxide, with fixed charge taken out (Adachi et al., ECS Transactions 11(4), 157, 2007).", "limits": "There is no silicon channel, gate metal or fixed charge, and the layer was put at the interface by hand. The potentials have no explicit long-range electrostatics. PET-MAD's energies favour large dipoles more than r²SCAN's do, so it probably exaggerates differences between layers. The slab's free faces can set its gap. The melt's height is fixed by an assumed volume for each oxide, which the added thickness mostly repeats.", "note": "This is one small glass. Its step scatters from glass to glass by 0.6 to 1.2 V, depending on the layer, so only the mean of many is a prediction. A state's shares are as the DFT code divides it among the atoms, and another division would give other shares.", "zero_of_the_shifts": "The blank only adds HfO₂ to HfO₂, which should shift nothing, yet its vacuum step lies 0.26 ± 0.05 V from that of the stack with no layer, for an unknown cause. So the zero of these shifts is unsure by about that much, and those from the blank were mostly more negative than the measured ones.", "threshold_shift_of_all_cells_V": {"mean": 0.043, "standard_error": 0.068, "cells": 127, "mean_from_the_stack_with_no_layer": 0.308}, "r2SCAN": {"vacuum_step_hafnia_less_silica_eV": -2.311, "slab_gap_eV": 3.883, "highest_filled_state_shares": {"O": 0.94, "Si": 0.02, "Hf": 0.01, "Ga": 0.0, "Sc": 0.02}, "lowest_empty_state_shares": {"O": 0.52, "Si": 0.03, "Hf": 0.18, "Ga": 0.25, "Sc": 0.02}, "threshold_shift_V": 1.294, "largest_force_left_eV_per_angstrom": 0.113, "dopants": {"Ga": {"effective_coordination_number": 4.11, "oxygen_bond_angstrom": 1.876, "share_of_its_oxygens_on_Si": 0.61, "share_of_its_oxygens_on_Hf": 0.43}, "Sc": {"effective_coordination_number": 5.51, "oxygen_bond_angstrom": 2.12, "share_of_its_oxygens_on_Si": 0.5, "share_of_its_oxygens_on_Hf": 0.5}}, "Si_O_Si_bridges": 40, "oxygens_on_one_Si": 16, "O_O_bonds": 0}, "structure_from_the_learned_potentials": {"cell_angstrom": [10.5, 10.5, 29.0], "elements": "O Si O O O Si Si Si Si O O Si O O O O Si O O O O O O Si O Si O O O O O Si O O O O Si O O Si O O Si O Si Si O O O Si Si Si Si O Si Si O Si O O O Si Si O O O O O O O O O O Hf O O O Hf Hf Hf O O O Hf O O O O Hf Hf Hf Hf O Hf Hf O O O O O Hf Hf O O O Hf Hf Hf O O O O O O O Hf O O O O O O O Hf O O Hf Hf Hf O O Hf O O O O Hf O O O O O O Hf O O Ga Sc O Ga O O O O Sc O Ga Ga O O O Ga Ga O", "tags": "10011101111111000001100011010111011110101011100001010001110100000111000122221112212121111111212211222121222122221112111221121212211122112211221211111111111111111111", "positions_angstrom": [[5.202, 1.469, 12.075], [4.524, 10.298, 6.049], [1.972, 4.996, 6.595], [3.257, 10.449, 10.061], [2.613, 4.906, 11.621], [2.834, 4.651, 13.24], [3.104, 3.962, 7.165], [2.266, 7.371, 14.426], [6.51, 1.258, 12.987], [1.227, 8.922, 9.842], [1.007, 7.108, 13.387], [2.306, 9.41, 10.94], [2.534, 2.092, 12.143], [7.687, 2.62, 10.28], [4.598, 0.019, 7.687], [3.506, 0.895, 5.386], [0.924, 6.164, 7.06], [7.426, 4.479, 6.442], [9.435, 8.549, 8.759], [0.561, 1.308, 14.287], [7.801, 0.824, 12.176], [1.912, 10.171, 6.991], [0.801, 6.593, 8.63], [9.848, 1.529, 6.393], [3.29, 8.6, 14.219], [8.569, 8.826, 14.662], [3.828, 8.836, 5.825], [10.077, 1.979, 11.465], [4.62, 3.964, 6.498], [4.442, 6.178, 10.233], [5.258, 8.766, 9.824], [0.137, 7.786, 9.57], [3.237, 8.404, 8.344], [4.284, 3.73, 13.248], [5.786, 7.401, 12.133], [3.122, 5.967, 14.111], [4.033, 2.544, 11.957], [7.57, 10.186, 7.642], [9.587, 8.769, 13.414], [2.565, 8.672, 6.869], [1.497, 10.025, 12.154], [9.697, 3.078, 6.8], [10.057, 7.351, 12.687], [6.122, 0.179, 14.096], [4.746, 7.624, 10.912], [2.15, 1.126, 6.269], [9.974, 0.565, 7.706], [9.91, 5.659, 6.676], [6.497, 2.114, 7.029], [3.634, 4.793, 10.225], [7.138, 0.727, 6.459], [8.637, 1.489, 10.953], [8.919, 4.444, 7.148], [8.658, 4.427, 8.767], [4.135, 9.626, 8.972], [7.364, 4.134, 9.735], [3.304, 8.21, 11.429], [1.768, 2.252, 14.922], [6.092, 4.233, 8.644], [3.018, 9.788, 17.675], [2.488, 2.455, 7.165], [8.942, 10.105, 8.525], [6.124, 3.7, 7.101], [1.508, 7.546, 6.386], [8.492, 1.073, 5.614], [7.125, 5.072, 11.005], [8.777, 0.223, 9.975], [10.167, 7.314, 11.054], [3.309, 4.565, 8.63], [6.03, 0.002, 5.513], [0.724, 1.404, 5.536], [4.37, 3.401, 10.636], [3.538, 2.783, 21.796], [5.288, 3.9, 22.077], [0.041, 5.31, 21.596], [5.281, 5.271, 23.546], [1.81, 6.668, 19.59], [6.963, 0.301, 19.467], [7.078, 5.542, 19.497], [7.041, 1.317, 23.187], [7.039, 0.06, 21.605], [1.608, 1.487, 19.426], [1.787, 0.021, 23.559], [5.284, 2.976, 18.231], [7.036, 8.034, 21.788], [5.138, 9.462, 19.742], [1.746, 9.415, 19.87], [5.313, 10.237, 16.364], [1.855, 8.04, 17.874], [3.472, 0.3, 19.466], [0.052, 5.603, 19.498], [1.887, 3.092, 18.232], [3.526, 5.311, 21.596], [8.679, 2.984, 18.19], [8.792, 3.899, 22.08], [8.785, 5.273, 23.547], [3.591, 1.757, 17.864], [5.434, 6.749, 19.606], [8.794, 0.021, 23.557], [5.289, 0.022, 23.56], [5.286, 9.152, 22.087], [3.597, 5.687, 19.5], [3.535, 0.059, 21.603], [5.224, 1.472, 19.728], [0.041, 2.784, 21.798], [3.532, 6.562, 23.181], [1.789, 3.901, 22.084], [0.043, 0.141, 19.485], [0.04, 0.061, 21.599], [0.034, 8.035, 21.791], [5.292, 2.464, 23.607], [1.781, 7.714, 23.611], [8.763, 4.181, 19.974], [8.75, 6.702, 19.67], [5.301, 4.207, 19.926], [3.54, 1.314, 23.187], [8.916, 1.418, 19.44], [0.026, 7.134, 18.023], [3.541, 4.292, 18.0], [1.791, 2.463, 23.614], [5.286, 7.711, 23.609], [7.058, 4.179, 17.993], [7.136, 9.381, 18.062], [7.033, 6.564, 23.176], [0.013, 4.063, 18.083], [7.031, 5.31, 21.592], [5.443, 8.11, 18.007], [8.786, 9.152, 22.083], [0.04, 1.312, 23.187], [8.881, 2.136, 16.384], [3.623, 7.169, 18.031], [8.776, 8.09, 18.121], [7.042, 2.785, 21.793], [8.782, 7.714, 23.608], [1.751, 7.51, 15.964], [1.805, 4.195, 19.967], [1.784, 9.152, 22.084], [3.534, 8.034, 21.797], [6.895, 1.633, 17.918], [5.393, 7.561, 16.058], [1.785, 5.272, 23.558], [8.79, 2.464, 23.614], [8.918, 9.362, 19.886], [0.034, 6.566, 23.181], [7.116, 8.23, 14.24], [10.404, 10.071, 17.505], [10.078, 0.802, 15.976], [5.179, 8.937, 14.57], [6.902, 2.532, 13.93], [7.034, 6.81, 15.61], [1.194, 2.244, 16.464], [8.598, 10.338, 15.273], [8.868, 6.32, 13.045], [1.843, 3.706, 14.174], [6.889, 1.198, 15.816], [6.586, 5.463, 14.346], [3.685, 0.52, 16.41], [7.138, 6.155, 12.477], [7.156, 6.804, 17.695], [8.758, 7.79, 15.964], [5.514, 2.908, 16.123], [5.763, 3.834, 14.568], [0.918, 1.198, 12.363], [3.16, 1.436, 14.953]]}, "structure_after_r2SCAN": {"cell_angstrom": [10.5, 10.5, 29.0], "elements": "O Si O O O Si Si Si Si O O Si O O O O Si O O O O O O Si O Si O O O O O Si O O O O Si O O Si O O Si O Si Si O O O Si Si Si Si O Si Si O Si O O O Si Si O O O O O O O O O O Hf O O O Hf Hf Hf O O O Hf O O O O Hf Hf Hf Hf O Hf Hf O O O O O Hf Hf O O O Hf Hf Hf O O O O O O O Hf O O O O O O O Hf O O Hf Hf Hf O O Hf O O O O Hf O O O O O O Hf O O Ga Sc O Ga O O O O Sc O Ga Ga O O O Ga Ga O", "tags": "10011101111111000001100011010111011110101011100001010001110100000111000122221112212121111111212211222121222122221112111221121212211122112211221211111111111111111111", "positions_angstrom": [[5.094, 1.481, 11.95], [4.524, 10.298, 6.049], [1.972, 4.996, 6.595], [3.237, 10.462, 10.031], [2.593, 5.019, 11.506], [2.774, 4.75, 13.117], [3.104, 3.962, 7.165], [2.206, 7.437, 14.273], [6.414, 1.304, 12.848], [1.19, 8.924, 9.844], [0.98, 7.111, 13.229], [2.283, 9.434, 10.903], [2.441, 2.211, 11.946], [7.595, 2.643, 10.28], [4.598, 0.019, 7.687], [3.506, 0.895, 5.386], [0.924, 6.164, 7.06], [7.426, 4.479, 6.442], [9.435, 8.549, 8.759], [0.446, 1.422, 14.057], [7.72, 0.802, 12.108], [1.912, 10.171, 6.991], [0.801, 6.593, 8.63], [9.848, 1.529, 6.393], [3.186, 8.694, 14.05], [8.541, 8.944, 14.432], [3.828, 8.836, 5.825], [9.991, 2.052, 11.369], [4.62, 3.964, 6.498], [4.485, 6.229, 10.154], [5.272, 8.805, 9.829], [0.124, 7.776, 9.54], [3.237, 8.404, 8.344], [4.187, 3.777, 13.15], [5.688, 7.435, 12.149], [3.098, 6.045, 14.01], [3.964, 2.599, 11.851], [7.57, 10.186, 7.642], [9.593, 8.836, 13.218], [2.565, 8.672, 6.869], [1.511, 10.1, 12.113], [9.697, 3.078, 6.8], [10.016, 7.365, 12.584], [5.97, 0.274, 13.991], [4.716, 7.656, 10.87], [2.15, 1.126, 6.269], [9.974, 0.565, 7.706], [9.91, 5.659, 6.676], [6.497, 2.114, 7.029], [3.652, 4.861, 10.175], [7.138, 0.727, 6.459], [8.56, 1.507, 10.904], [8.919, 4.444, 7.148], [8.658, 4.427, 8.767], [4.135, 9.626, 8.972], [7.351, 4.159, 9.715], [3.269, 8.22, 11.373], [1.639, 2.365, 14.692], [6.092, 4.233, 8.644], [2.744, 10.036, 17.386], [2.488, 2.455, 7.165], [8.942, 10.105, 8.525], [6.124, 3.7, 7.101], [1.508, 7.546, 6.386], [8.492, 1.073, 5.614], [7.123, 5.143, 10.954], [8.743, 0.226, 9.962], [10.101, 7.249, 10.972], [3.309, 4.565, 8.63], [6.03, 0.002, 5.513], [0.724, 1.404, 5.536], [4.415, 3.498, 10.604], [3.396, 3.015, 21.476], [5.146, 4.132, 21.757], [-0.101, 5.542, 21.276], [5.14, 5.502, 23.226], [1.694, 6.87, 19.3], [6.819, 0.492, 19.168], [6.943, 5.772, 19.171], [6.899, 1.548, 22.867], [6.897, 0.292, 21.285], [1.471, 1.707, 19.126], [1.645, 0.252, 23.239], [5.142, 3.171, 17.95], [6.894, 8.266, 21.468], [5.009, 9.695, 19.396], [1.6, 9.627, 19.594], [5.127, 10.212, 16.221], [1.697, 8.247, 17.636], [3.327, 0.514, 19.152], [-0.083, 5.792, 19.183], [1.763, 3.305, 17.932], [3.384, 5.542, 21.276], [8.546, 3.201, 17.876], [8.65, 4.13, 21.76], [8.643, 5.505, 23.227], [3.467, 1.949, 17.556], [5.327, 6.99, 19.267], [8.652, 0.253, 23.237], [5.147, 0.253, 23.24], [5.144, 9.383, 21.767], [3.503, 5.934, 19.173], [3.393, 0.291, 21.283], [5.073, 1.7, 19.45], [-0.101, 3.015, 21.478], [3.39, 6.794, 22.861], [1.647, 4.133, 21.764], [-0.094, 0.378, 19.192], [-0.102, 0.293, 21.279], [-0.108, 8.267, 21.471], [5.15, 2.695, 23.287], [1.639, 7.946, 23.291], [8.629, 4.398, 19.65], [8.612, 6.926, 19.397], [5.169, 4.447, 19.617], [3.398, 1.546, 22.867], [8.806, 1.648, 19.129], [-0.105, 7.288, 17.754], [3.413, 4.509, 17.691], [1.649, 2.695, 23.294], [5.144, 7.943, 23.289], [6.921, 4.389, 17.663], [7.058, 9.607, 17.742], [6.891, 6.796, 22.856], [-0.116, 4.249, 17.76], [6.889, 5.541, 21.272], [5.329, 8.363, 17.593], [8.644, 9.383, 21.763], [-0.102, 1.544, 22.867], [8.745, 2.255, 16.12], [3.509, 7.447, 17.745], [8.689, 8.315, 17.855], [6.9, 3.016, 21.473], [8.64, 7.945, 23.288], [1.623, 7.607, 15.768], [1.656, 4.402, 19.652], [1.642, 9.383, 21.764], [3.392, 8.266, 21.477], [6.766, 1.833, 17.67], [5.299, 7.613, 15.725], [1.643, 5.503, 23.238], [8.648, 2.696, 23.294], [8.776, 9.596, 19.606], [-0.108, 6.797, 22.861], [7.098, 8.341, 14.013], [10.246, 10.175, 17.255], [9.97, 0.946, 15.714], [5.104, 8.939, 14.215], [6.828, 2.605, 13.736], [7.008, 6.93, 15.394], [1.045, 2.347, 16.225], [8.516, 10.464, 15.011], [8.827, 6.372, 13.021], [1.717, 3.836, 13.991], [6.805, 1.27, 15.644], [6.569, 5.523, 14.206], [3.568, 0.635, 16.124], [7.115, 6.22, 12.405], [7.067, 7.024, 17.389], [8.732, 7.931, 15.733], [5.392, 2.966, 15.881], [5.707, 3.918, 14.375], [0.871, 1.257, 12.166], [3.033, 1.556, 14.693]]}, "run_times": ["melt and quench of 2 cells with the learned potential PET-MAD, 64 runs (164 atoms): 2,055 to 5,384 s each on 4 vCPUs (AMD EPYC, Intel Xeon).", "r²SCAN relaxation, 128 runs (164 atoms): 103 to 858 s each on 16 vCPUs (AMD EPYC, Intel Xeon).", "HSE06 single point, 4 runs (164 atoms): 388 to 704 s each on 16 vCPUs (AMD EPYC, Intel Xeon)."]}